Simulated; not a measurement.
{"material": "amorphous SiO₂/largely crystalline HfO₂ with an oxide layer of 50% Pr and 50% Ti, at 3.6×10¹⁴ cations/cm²", "family": "thinner and thicker dipole layers between amorphous silica and largely crystalline hafnia", "design": {"dopant": "Pr", "codopant": "Ti", "share": 50, "cations": 4}, "added_cations_1e14_per_cm2": {"Pr": 1.81, "Ti": 1.81}, "method": "Learned potentials made this structure. NEP89 quenched the two films, and PET-MAD relaxed them, and then, with every mass set to 25 u, melted the middle of the stack at 5000 K, held it at 3200 K for 4.5 ps, cooled it to 1400 K in 9 ps and then to 100 K, and relaxed it. r²SCAN in our DFT code at 500 eV (PAW, Γ point, dipole correction) then relaxed it for up to 12 steps, towards 0.12 eV/Å. Atoms tagged 0 stayed where the potentials put them, and those tagged 2 moved as one body. The undoped stacks' and crystalline oxides' values were calculated beforehand in our DFT code, with the same PAW files. A threshold shift is the vacuum step of a blank, which is the same stack with a layer of HfO₂, less this stack's. The learned potential is poor for open 4f shells, so it melted La in place of Pr, and only the DFT relaxation tells the two apart. There Pr is trivalent, with its 4f electrons held in the core, so their levels are left out of the gap. The blank's layer has as many cations as this one. What HSE06 adds to the blank is taken from a blank with eight. No cell was tested for whether bonds still join the silica to the hafnia.", "check_against_measurements": "At this dose the method failed its check. With La, Al and Y, mean shifts from the blank were 0.165 V off, where predicting no shift gives 0.166, though the three came out in the measured order. From the stack with no layer, which wasn't the check's zero, they were 0.05 V off. The measured values were interpolated or scaled from other doses, and the other elements and quantities are unchecked at this one. No measured shift was compared for Pr. Measured with Ti alone, in other stacks: about +0.25 V for 1 nm of its oxide (Maeng et al., Applied Physics Letters 96, 082905, 2010).", "limits": "There is no silicon channel, gate metal or fixed charge, and the layer was put at the interface by hand. The potentials have no explicit long-range electrostatics. PET-MAD's energies favour large dipoles more than r²SCAN's do, so it probably exaggerates differences between layers. The slab's free faces can set its gap. The melt's height is fixed by an assumed volume for each oxide, which the added thickness mostly repeats.", "note": "This is one small glass. Its step scatters from glass to glass by 0.6 to 1.2 V, depending on the layer, so only the mean of many is a prediction. A state's shares are as our DFT code divides it among the atoms, and another division would give other shares.", "caution": "Some of these results are doubtful; see the notes after them.", "zero_of_the_shifts": "The blank only adds HfO₂ to HfO₂, which should shift nothing, yet its vacuum step lies 0.21 ± 0.05 V from that of the stack with no layer, for an unknown cause. So the zero of these shifts is unsure by about that much, and those from the blank were mostly more negative than the measured ones.", "threshold_shift_of_all_cells_V": {"mean": -0.266, "standard_error": 0.067, "cells": 128, "mean_from_the_stack_with_no_layer": -0.053}, "r2SCAN": {"vacuum_step_hafnia_less_silica_eV": -1.768, "slab_gap_eV": 4.087, "highest_filled_state_shares": {"O": 0.96, "Si": 0.02, "Hf": 0.01, "Pr": 0.0, "Ti": 0.01}, "lowest_empty_state_shares": {"O": 0.2, "Si": 0.01, "Hf": 0.04, "Pr": 0.01, "Ti": 0.75}, "threshold_shift_V": -0.111, "largest_force_left_eV_per_angstrom": 0.081, "dopants": {"Pr": {"effective_coordination_number": 5.81, "oxygen_bond_angstrom": 2.438, "share_of_its_oxygens_on_Si": 0.58, "share_of_its_oxygens_on_Hf": 0.42}, "Ti": {"effective_coordination_number": 3.9, "oxygen_bond_angstrom": 1.841, "share_of_its_oxygens_on_Si": 0.44, "share_of_its_oxygens_on_Hf": 0.44}}, "Si_O_Si_bridges": 42, "oxygens_on_one_Si": 12, "O_O_bonds": 0}, "structure_from_the_learned_potentials": {"cell_angstrom": [10.5, 10.5, 28.0], "elements": "O Si Si O O Si Si O O Si O O O O O O Si Si O O O O O Si O O O O O Si O O Si Si Si O O O O O Si O Si O O Si O Si O O O O O O Si Si Si O Si O Si O O O O O Si Si Si O O O O O Hf O O O O O Hf O Hf O Hf O O O O Hf O O O O O Hf O Hf Hf O Hf O O Hf Hf O O O O Hf O O Hf O O Hf Hf O Hf Hf O Hf Hf O O O Hf O O O O Hf O Hf O O Hf Hf O O O O O O Pr Ti O Pr O O O Ti O O O", "tags": "10001001011011011111001100001111101001110010110010011001110010110010011122221221212122121122222112222121121211221221121211111121211221122211111111111111111", "positions_angstrom": [[1.703, 4.692, 10.202], [0.858, 0.258, 6.665], [0.683, 7.931, 6.318], [0.767, 7.976, 7.948], [8.547, 2.693, 13.287], [5.648, 7.048, 6.572], [1.409, 3.101, 6.731], [2.334, 6.763, 12.948], [6.904, 7.275, 5.52], [2.776, 1.828, 13.577], [2.758, 0.515, 12.573], [8.52, 2.298, 8.193], [8.006, 3.314, 16.501], [6.134, 3.869, 14.432], [2.857, 6.079, 8.037], [6.228, 10.168, 12.183], [3.763, 6.667, 12.245], [6.666, 2.926, 15.643], [7.846, 7.858, 11.0], [1.973, 9.542, 10.326], [10.346, 3.455, 6.472], [1.143, 9.414, 5.784], [3.844, 4.604, 15.283], [9.358, 8.542, 11.203], [4.306, 6.373, 5.916], [8.108, 4.556, 6.972], [7.948, 8.412, 7.604], [8.141, 2.042, 5.72], [9.527, 9.428, 12.496], [7.701, 2.62, 9.569], [7.945, 5.096, 11.665], [6.484, 1.358, 15.277], [5.55, 9.069, 13.258], [8.178, 8.204, 5.984], [5.9, 0.149, 10.634], [1.36, 10.481, 8.188], [1.685, 6.778, 5.79], [2.195, 1.848, 10.521], [6.342, 9.499, 9.586], [4.312, 0.336, 10.467], [8.206, 0.493, 6.274], [6.148, 6.028, 7.72], [8.833, 3.76, 12.063], [6.993, 0.261, 7.368], [4.659, 5.442, 12.866], [2.761, 0.365, 10.943], [1.627, 2.932, 8.318], [8.802, 3.104, 6.797], [9.976, 9.165, 9.835], [5.395, 8.51, 7.302], [6.852, 3.969, 9.223], [8.845, 2.913, 10.68], [3.677, 6.48, 10.598], [9.749, 0.4, 6.788], [2.838, 5.842, 6.443], [2.32, 3.224, 9.715], [8.466, 6.351, 10.798], [4.675, 8.014, 12.437], [6.639, 9.308, 8.037], [1.596, 1.596, 6.097], [4.594, 4.21, 13.905], [2.412, 4.269, 6.158], [3.906, 2.942, 13.129], [6.736, 1.479, 10.211], [9.667, 7.594, 5.794], [8.064, 9.692, 5.279], [3.062, 5.434, 9.547], [0.899, 9.18, 9.039], [7.376, 5.182, 8.289], [8.426, 6.001, 9.218], [10.235, 4.329, 12.638], [3.798, 3.938, 9.435], [4.528, 6.521, 20.91], [4.198, 8.27, 22.721], [3.049, 10.021, 22.295], [7.006, 4.771, 22.675], [8.384, 4.691, 18.709], [9.451, 8.274, 22.718], [7.049, 10.024, 20.715], [0.405, 2.996, 17.292], [0.385, 1.271, 21.188], [6.814, 8.474, 14.12], [5.642, 4.77, 21.196], [8.379, 8.295, 18.731], [3.052, 3.021, 22.292], [1.754, 4.776, 22.671], [3.08, 4.534, 18.361], [7.055, 6.515, 20.713], [5.591, 3.112, 16.937], [7.237, 10.136, 18.552], [4.525, 3.021, 20.902], [4.524, 10.024, 20.91], [9.776, 6.525, 20.905], [1.753, 1.271, 22.661], [9.45, 4.776, 22.721], [2.105, 10.073, 18.539], [8.545, 6.503, 16.93], [8.305, 6.521, 22.298], [5.64, 1.273, 21.2], [9.448, 1.267, 22.716], [8.303, 3.022, 22.303], [5.967, 6.622, 16.9], [1.8, 3.025, 20.709], [1.908, 2.91, 18.644], [4.546, 4.994, 17.095], [7.055, 3.022, 20.717], [0.644, 1.17, 19.084], [9.776, 3.025, 20.913], [4.712, 9.856, 14.38], [9.948, 1.14, 17.271], [9.77, 10.021, 20.9], [7.009, 8.271, 22.667], [9.892, 4.83, 17.292], [1.8, 10.018, 20.708], [1.804, 6.521, 20.708], [7.047, 3.021, 18.568], [7.265, 6.489, 18.595], [4.194, 1.276, 22.721], [4.593, 8.228, 17.576], [3.052, 6.52, 22.296], [3.062, 1.377, 18.215], [4.595, 0.495, 15.947], [1.94, 6.568, 18.581], [8.413, 1.461, 18.56], [0.625, 4.879, 19.035], [0.635, 8.227, 19.014], [0.391, 4.775, 21.194], [0.565, 6.564, 17.061], [1.756, 8.273, 22.665], [9.849, 1.484, 15.255], [3.374, 6.676, 17.095], [8.303, 10.02, 22.297], [7.006, 1.275, 22.676], [9.835, 8.323, 17.315], [5.907, 8.182, 19.112], [4.196, 4.767, 22.716], [0.389, 8.275, 21.19], [5.638, 8.272, 21.196], [8.285, 6.023, 14.145], [3.166, 8.312, 19.009], [5.833, 4.842, 18.957], [5.982, 1.282, 19.088], [0.637, 9.976, 17.124], [3.36, 9.664, 16.874], [8.394, 10.479, 14.213], [10.245, 3.058, 14.241], [8.598, 10.069, 16.915], [0.253, 6.416, 13.694], [3.138, 1.495, 15.108], [9.368, 8.206, 15.203], [9.965, 6.936, 11.336], [7.79, 7.183, 15.203], [1.304, 2.475, 13.577], [10.386, 4.551, 15.27], [5.922, 9.771, 17.076]]}, "structure_after_r2SCAN": {"cell_angstrom": [10.5, 10.5, 28.0], "elements": "O Si Si O O Si Si O O Si O O O O O O Si Si O O O O O Si O O O O O Si O O Si Si Si O O O O O Si O Si O O Si O Si O O O O O O Si Si Si O Si O Si O O O O O Si Si Si O O O O O Hf O O O O O Hf O Hf O Hf O O O O Hf O O O O O Hf O Hf Hf O Hf O O Hf Hf O O O O Hf O O Hf O O Hf Hf O Hf Hf O Hf Hf O O O Hf O O O O Hf O Hf O O Hf Hf O O O O O O Pr Ti O Pr O O O Ti O O O", "tags": "10001001011011011111001100001111101001110010110010011001110010110010011122221221212122121122222112222121121211221221121211111121211221122211111111111111111", "positions_angstrom": [[1.826, 4.668, 10.223], [0.858, 0.258, 6.665], [0.683, 7.931, 6.318], [0.767, 7.976, 7.948], [8.654, 2.701, 13.255], [5.648, 7.048, 6.572], [1.409, 3.101, 6.731], [2.512, 6.709, 12.86], [6.904, 7.275, 5.52], [2.99, 1.817, 13.408], [2.863, 0.45, 12.508], [8.52, 2.298, 8.193], [8.225, 3.314, 16.206], [6.341, 3.829, 14.135], [2.857, 6.079, 8.037], [6.315, 10.194, 12.145], [3.925, 6.665, 12.133], [6.928, 2.877, 15.307], [7.877, 7.832, 11.009], [1.972, 9.506, 10.315], [10.346, 3.455, 6.472], [1.143, 9.414, 5.784], [4.049, 4.507, 15.007], [9.386, 8.525, 11.134], [4.306, 6.373, 5.916], [8.108, 4.556, 6.972], [7.948, 8.412, 7.604], [8.141, 2.042, 5.72], [9.644, 9.419, 12.391], [7.688, 2.612, 9.55], [7.983, 5.07, 11.61], [6.725, 1.305, 15.01], [5.655, 9.094, 13.226], [8.178, 8.204, 5.984], [5.936, 0.129, 10.604], [1.36, 10.481, 8.188], [1.685, 6.778, 5.79], [2.302, 1.818, 10.466], [6.417, 9.465, 9.596], [4.351, 0.237, 10.386], [8.206, 0.493, 6.274], [6.148, 6.028, 7.72], [8.871, 3.743, 12.002], [6.993, 0.261, 7.368], [4.85, 5.41, 12.635], [2.814, 0.316, 10.881], [1.627, 2.932, 8.318], [8.802, 3.104, 6.797], [9.95, 9.179, 9.768], [5.395, 8.51, 7.302], [6.852, 3.969, 9.223], [8.84, 2.853, 10.659], [3.806, 6.501, 10.493], [9.749, 0.4, 6.788], [2.838, 5.842, 6.443], [2.404, 3.207, 9.675], [8.497, 6.336, 10.765], [4.8, 8.02, 12.396], [6.639, 9.308, 8.037], [1.596, 1.596, 6.097], [4.802, 4.145, 13.623], [2.412, 4.269, 6.158], [4.144, 2.859, 12.859], [6.706, 1.482, 10.162], [9.667, 7.594, 5.794], [8.064, 9.692, 5.279], [3.145, 5.417, 9.511], [0.899, 9.18, 9.039], [7.376, 5.182, 8.289], [8.442, 6.006, 9.188], [10.326, 4.29, 12.454], [3.867, 3.921, 9.332], [4.823, 6.452, 20.578], [4.493, 8.202, 22.389], [3.344, 9.952, 21.963], [7.302, 4.702, 22.342], [8.671, 4.614, 18.443], [9.746, 8.205, 22.386], [7.344, 9.955, 20.383], [0.692, 2.936, 16.992], [0.68, 1.202, 20.856], [6.952, 8.449, 14.015], [5.937, 4.701, 20.864], [8.658, 8.249, 18.419], [3.347, 2.952, 21.96], [2.049, 4.707, 22.339], [3.372, 4.479, 18.031], [7.35, 6.446, 20.381], [5.813, 2.997, 16.608], [7.538, 10.095, 18.234], [4.82, 2.952, 20.57], [4.819, 9.955, 20.578], [10.071, 6.456, 20.573], [2.048, 1.202, 22.329], [9.745, 4.707, 22.389], [2.373, 9.971, 18.221], [8.847, 6.428, 16.688], [8.6, 6.452, 21.966], [5.935, 1.204, 20.868], [9.743, 1.198, 22.384], [8.598, 2.953, 21.971], [6.286, 6.57, 16.526], [2.095, 2.956, 20.376], [2.213, 2.85, 18.306], [4.83, 4.936, 16.759], [7.35, 2.953, 20.385], [0.983, 1.106, 18.754], [10.071, 2.956, 20.581], [4.867, 9.889, 14.356], [10.26, 1.074, 16.96], [10.065, 9.952, 20.568], [7.304, 8.202, 22.335], [10.173, 4.777, 17.028], [2.095, 9.949, 20.376], [2.099, 6.452, 20.376], [7.329, 2.967, 18.231], [7.543, 6.424, 18.287], [4.489, 1.207, 22.388], [4.879, 8.19, 17.231], [3.347, 6.451, 21.964], [3.397, 1.331, 17.815], [4.795, 0.645, 15.922], [2.248, 6.502, 18.244], [8.707, 1.421, 18.228], [0.933, 4.813, 18.718], [0.938, 8.177, 18.693], [0.686, 4.706, 20.862], [0.862, 6.514, 16.746], [2.052, 8.204, 22.333], [10.118, 1.427, 14.99], [3.682, 6.619, 16.766], [8.598, 9.952, 21.965], [7.301, 1.206, 22.344], [10.108, 8.253, 17.003], [6.177, 8.075, 18.777], [4.491, 4.698, 22.383], [0.684, 8.206, 20.858], [5.933, 8.203, 20.864], [8.402, 5.93, 13.972], [3.464, 8.223, 18.69], [6.114, 4.784, 18.601], [6.26, 1.233, 18.753], [0.918, 9.896, 16.798], [3.619, 9.627, 16.63], [8.534, 10.415, 14.102], [10.47, 3.04, 14.021], [8.882, 10.019, 16.605], [0.392, 6.4, 13.512], [3.369, 1.558, 14.946], [9.574, 8.108, 14.947], [10.016, 6.923, 11.249], [7.936, 7.11, 15.016], [1.559, 2.555, 13.362], [10.635, 4.538, 15.031], [6.186, 9.765, 16.822]]}, "notes_on_the_results": {"known_limit": "Where our DFT code holds a lanthanide's 4f shell in the core, it uses pslibrary's PAW files with an added f projector. That projector was set by agreement with VASP, so a repeat in VASP isn't wholly independent. "}, "run_times": ["melt and quench of 2 cells with the learned potential PET-MAD, 64 runs (155 atoms): 2,982 to 7,378 s each on 4 vCPUs (AMD EPYC, Intel Xeon).", "r²SCAN relaxation in our DFT code, 128 runs (155 atoms): 131 to 1,157 s each on 16 vCPUs (AMD EPYC, Intel Xeon).", "HSE06 single point in our DFT code, 4 runs (155 atoms): 582 to 663 s each on 16 vCPUs (AMD EPYC)."]}